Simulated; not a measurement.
{"formula": "SrAl2Sb2O7", "space_group": "R32", "property": "point defect", "of": {"defect": "O vacancy", "site": ["O", "18f", -0.0002, 0.613, 0.0672]}, "method": {"name": "r²SCAN supercell at one k-point, searched from several starting structures in PBEsol, corrected for its size, and set against HSE06's band edges", "program": "VASP 6.6.1, with our DFT code for the band edges and the permittivity, and pydefect 0.10.1 for the correction", "known_error": "Seven anion vacancies' levels were 0.6 eV from measured ones on average; formation energies were 0.5 eV off for Schottky and Frenkel pairs, nearly all in halides, and a like calculation of neutral oxygen vacancies was 0.8 eV off."}, "notes": ["The remaining notes are on the crystal's structure and ground state.", "The gap in r²SCAN is typically 20 to 30% too narrow, by our tests."], "caution": "Some of these results are doubtful; see the notes after them.", "values": {"host_band_gap_eV": 4.38, "stable_charges": [2, 1, 0], "further_charges_may_be_stable": true, "transition_levels": [{"charges": "+2/+1", "above_valence_band_eV": 1.56, "below_conduction_band_eV": 2.82}, {"charges": "+1/0", "above_valence_band_eV": 1.76, "below_conduction_band_eV": 2.62}], "formation_energy_with_fermi_level_at_valence_band_top_eV": {"+2": -0.78, "+1": 0.78, "0": 2.54}, "formation_energy_with_fermi_level_in_mid_gap_eV": 2.54, "growth_for_these_energies": {"favours_the_defect": "most", "chemical_potentials_from_elements_at_0_K_eV": {"O": -2.4}, "in_equilibrium_with": ["the phases into which the crystal would decompose, in its place", "elemental Sb", "solid AlSbO₃ from Alexandria", "solid SrAl₁₂O₁₉ from the Materials Project", "solid SrSb₂O₄ (structure by analogy)"]}, "opposite_growth": {"chemical_potentials_from_elements_at_0_K_eV": {"O": -2.32}, "in_equilibrium_with": ["the phases into which the crystal would decompose, in its place", "solid AlSbO₃ from Alexandria", "solid SrAl₁₂O₁₉ from the Materials Project", "solid SrSb₂O₄ (structure by analogy)", "solid Sr₂Sb₂O₇ from the Materials Project"], "adds_to_formation_energy_eV": 0.08}, "unpaired_electrons": {"+2": 0, "+1": 1, "0": 0}, "capture_of_a_carrier": {"charge_before": 1, "captures": "electron", "zero_phonon_line_eV": 2.62, "relaxation_energy_eV": 0.86, "mean_phonon_energy_meV": 58, "huang_rhys_factor": 14.7, "classical_barrier_to_nonradiative_capture_eV": 0.9, "emission_peak_if_radiative_eV": 1.76, "emission_width_at_300_K_eV": 0.59}}, "structure": {"cell": {"a": 5.36, "c": 23.355}, "sites": [["Sr", "3a", 0, 0, 0], ["Al", "6c", 0, 0, 0.4263], ["Sb", "6c", 0, 0, 0.2214], ["O", "3b", 0, 0, 0.5], ["O", "18f", -0.0002, 0.613, 0.0672]], "relaxed_in": "r²SCAN", "starting_structure": "a calculated one, made by putting other elements into a structure from the Materials Project or the Crystallography Open Database and relaxing it with the learned potential PET-OMat"}, "ground_state": {"method": "r²SCAN", "program": "our DFT code", "energy_above_hull_meV_per_atom": 25, "magnetic_order": "none"}, "notes_on_the_results": {"notes": ["Charges from +2 to 0 were calculated, in a supercell of 48 atoms whose images lie 9.9 Å apart. There, at one mean-value k-point, away from Γ, VASP relaxed eight defect structures with PBEsol, and then, with r²SCAN, the best at each charge that the defect held. A relaxation stops, often at its first step in the second functional, once it is predicted to gain under 4 meV more in the first or 8 meV in the second, and that gain is counted. One that runs out of steps may have up to 50 meV left. The size correction (after Kumagai and Oba) uses a static permittivity of 6.0 to 8.8 by axis. Of two sites it is on the one that is lowest at a charge of +2, by 0.62 eV in PBEsol. Its other charges were started only there, and on another site its levels may differ.", "Aligned by the mean electrostatic potential, HSE06's valence-band top lies 0.45 eV below r²SCAN's, and its conduction-band bottom 0.22 eV above r²SCAN's, whose gap is 3.71 eV with the supercell's settings. These values leave out spin–orbit coupling, which hardly changes the ground state's gap. Unless it is said below, a deep level stays put while those edges move, so its depth changes by that edge's shift.", "At a charge of +2, its nearest Al (at first 1.77 Å away) moves about 0.45 Å outwards, and its nearest Sb (at first 1.96 Å away) moves about 0.55 Å outwards. At a charge of +1, with one unpaired electron and 48% of the atoms' spin on one Sb, its nearest Al (at first 1.77 Å away) moves about 0.15 Å outwards, and its nearest Sb (at first 1.96 Å away) moves about 0.1 Å inwards. At a charge of 0, its nearest Al (at first 1.77 Å away) moves about 0.05 Å inwards, and its nearest Sb (at first 1.96 Å away) moves about 0.1 Å inwards.", "These energies put the crystal 25 meV per atom above its competing phases of other formulas, which is within the functional's error, so it is taken as level with them, which narrows the chemical potentials' range or fixes them.", "At a charge of +1 the defect can capture an electron from the conduction-band bottom, which frees 2.62 eV. The atoms then move, by 3.0 amu^½ Å in mass-weighted distance, and give 0.86 eV to phonons, so the emission peaks at 1.76 eV. Of that relaxation, 0.36 eV is the correction for the cell's size, mostly for the ions' polarisation beyond it. The motion and its forces are only those within the cell. By the forces that set off that motion, the phonons' mean energy is 58 meV, and so the Huang–Rhys factor is 15. That makes the band 0.53 eV wide at half its height in the cold, and 0.59 eV at 300 K. The two states' parabolas cross 0.90 eV up, which is the classical barrier to capture without light. Any error in HSE06's gap passes into these energies. Stiff modes rule the phonons' mean energy, so the Huang–Rhys factor is a lower bound. The electron is taken from its band's edge, though by this method it first traps itself in this crystal, by 0.32 eV, which would lower the zero-phonon line by as much. In our tests in GaN, this method's emission peaks were 0.15 to 0.9 eV too low.", "No run was made at a negative charge, since the search stops where PBEsol shows no level of the defect's own for more electrons, so such a state isn't ruled out.", "O₂ is taken as no richer than at 1000 K and 1 bar, and all else is at 0 K. With the Fermi level less than 0.39 eV above the valence-band top its energy is below zero, so it would form until it had pushed the Fermi level back.", "The charge +1 is stable by only 0.10 eV, which is within this method's error, so it may not be stable at all. HSE06 often makes so wide a gap too narrow, by a few tenths of an eV or, in the widest, by over 2 eV, so levels may lie further from one edge or both than is given, and one just inside the true gap may be missed. The edges' error also passes into the formation energies of charged states, and of those with a shallow or localised carrier."]}, "run_times": {"this_property": ["Our DFT code, r²SCAN single point (12 atoms, 49 k-points): 4 s on 4 vCPUs (AMD EPYC).", "Our DFT code, HSE06 single point (12 atoms, 36 k-points): 21 s on 16 vCPUs (AMD EPYC).", "Our DFT code, r²SCAN single point with band energies (12 atoms, 108 k-points, bands at 4 k-points): 11 s on 4 vCPUs (AMD EPYC).", "Our DFT code, r²SCAN DFPT Γ-point phonons, permittivity and Born charges with their ground state (12 atoms, 49 k-points, further k-points of its own for the field's response): 29 s on 16 vCPUs (AMD EPYC).", "pydefect, finite-size charge corrections, 8 runs: 2 to 3 s each on 4 vCPUs, summing to 18 s.", "Its runs, timed or not, include those on the perfect crystal, and any on an element, but not those behind its hull of competing phases."]}}